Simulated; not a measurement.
{"formula": "Hf4AuZn3", "space_group": "Pmm2", "property": "Bader charges", "method": {"name": "r²SCAN, with Bader's analysis of the density", "program": "our DFT code", "known_error": "In our tests on over 100 crystals, our DFT code's and VASP's mean charges of an element differed by 0.01 e in the median, and by about 0.3 e at most, in perchlorates, where our DFT code's match a calculation with all the electrons."}, "notes": ["Sites are numbered by element in the order of the structure's list, and are given only where an element's atoms differ by 0.05 e or more.", "A Bader charge is not an oxidation state: in a salt it's usually smaller, and in an alloy it also counts how the atoms share the space.", "Our own script averages the atoms' charges, and gives any maximum of the density on a bond between two like atoms of a non-metal or metalloid to those atoms.", "Electrons between the atoms, as in an electride, count as an atom's unless the density has a maximum there.", "The values leave out spin–orbit coupling."], "values": {"mean_charges_e": {"Hf": 1.19, "Au": -1.76, "Zn": -1.0}, "charges_of_unlike_sites_e": {"Hf1": 1.17, "Hf2": 1.1, "Hf3": 1.15, "Hf4": 1.33, "Zn1": -0.8, "Zn2": -1.09, "Zn3": -1.1}, "mean_basin_volumes_Å3": {"Hf": 16.8, "Au": 24.7, "Zn": 18.6}}, "structure": {"cell": {"a": 3.303, "b": 4.153, "c": 10.784}, "sites": [["Hf", "1a", 0, 0, 0], ["Hf", "1b", 0, 0.5, 0.3191], ["Hf", "1c", 0.5, 0, 0.4906], ["Hf", "1d", 0.5, 0.5, 0.8257], ["Au", "1a", 0, 0, 0.7265], ["Zn", "1b", 0, 0.5, 0.5805], ["Zn", "1c", 0.5, 0, 0.2266], ["Zn", "1d", 0.5, 0.5, 0.0892]], "relaxed_in": "r²SCAN", "starting_structure": "a calculated one from the Alexandria database"}, "ground_state": {"method": "r²SCAN", "program": "our DFT code", "energy_above_hull_meV_per_atom": 52, "magnetic_order": "none"}, "run_times": {"this_property": ["Our DFT code, r²SCAN single point with Bader charges (8 atoms, 594 k-points): 1.9 min on 4 vCPUs (Intel Xeon)."]}}